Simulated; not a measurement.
{"defect": "a vacancy of O", "place": "7.4 Å from the electrode's outer plane at interface 1, in the amorphous Al₂O₃", "stack": "amorphous Al₂O₃ between Mo(110) electrodes", "series": ["A vacancy of O, in a stack of amorphous Al₂O₃ between Mo(110) electrodes, by its depth"], "model": "The clean cell has 245 atoms and an area of 112 Å², with sides of 10.3 and 10.9 Å. It repeats the electrode and the oxide with no vacuum, so it's a shorted capacitor with two interfaces, whose outer planes of metal are 18.4 Å apart. The electrode is 5 atomic planes of bcc Mo(110). It has r²SCAN's lattice. The oxide has its exact formula, with no further oxygen for the electrode. So thin a glass lies partly in layers along the electrodes. The learned potential PET-MAD melted the oxide and cooled it over 19 ps to its bulk's density, with springs that kept the electrode whole and the layers from mixing. r²SCAN took the lowest of 3 such stacks, moved oxygen between its faces and its middle to let out a frozen charge, tried 56 local disturbances on it (none of the last round lowered it by over 0.06 eV), and relaxed its atoms and period. It is one model, and a real interface has many structures. A barrier comes from a straight line through the oxide's inner potentials, extended towards the metal, though in a glass they can bend. ", "method": "Plane-wave PAW DFT, with waves that fade out about a cutoff of 510 eV and end at 561, a shifted 2×2×1 k-mesh and 0.2 eV of Gaussian smearing, extrapolated to none. The meta-GGA r²SCAN and the screened hybrid HSE06 each relaxed all the atoms, and the meta-GGA LAK is a single point on r²SCAN's structures. Each functional's last run had a search for lower electronic states, and a free spin unless a note says otherwise. A hybrid gives the oxide the widest gap of these, and is the least suited to the metal. The learned potential PET-MAD relaxed 18 starts at this site. r²SCAN relaxed 3 of the resulting forms and the unrelaxed site, and then the lowest with its ions moved as for a higher and a lower charge. HSE06 began from r²SCAN's lowest, from any near rival of another charge, from the unrelaxed site, and with those moves if a level lay near the Fermi level. Before r²SCAN's lowest form was chosen, another learned potential relaxed 64 distortions of the best so far, and r²SCAN relaxed 3 of the new forms that it gave. The lattice is the clean stack's. Every formation energy includes r²SCAN's step to a 4×4×1 mesh, which is −0.00 eV. The oxide's band edges are its bulk's in the same functional, lined up by the potential at its inner atoms. A glass's lie in the tails of its bands. The cell is neutral, so any charge on the defect comes from the electrodes, whose Fermi level sets it. Every value is for this cell's 8.9 × 10¹³ defects per cm², with no correction to a lone defect. Inside the oxide that density favours smaller charges, lowers a positive defect's levels and raises a negative one's. No value has vibrations or temperature.", "known_errors": "Against 10 measured barriers for electrons, in stacks with stoichiometric interfaces, HSE06 was 1.34 eV off on average (42% of their size), mostly too low. That failed our check, as it did no better between like cases than predicting no change. Against 8 measured barriers for electrons, in stacks with oxidised interfaces, HSE06 was 0.80 eV off on average (25% of their size), mostly too low. That failed our check, as it did no better between like cases than predicting no change. A defect's shift of the barrier had the measured sign in 9 of 9 cases in HSE06, as a median over sites, though 7 of those medians were under 0.1 eV. No formation energy or size of a shift was checked. Where this model's barriers differ from a real gate's, a defect inside the oxide can take another charge there, and its energy differs by about its charge times that. In r²SCAN, doubling the cell's area (at one k-point) lowered the formation energies of charged defects inside the oxide by 0.07 to 0.21 eV in HfO₂ (four cases, averaging 3.5% of their mean size) and by 0.4 to 0.5 eV in SiO₂ (three, 23%). It moved two in amorphous Al₂O₃ by −0.1 and +0.7 eV, the second of which had rebuilt the small cell's glass, and two at an interface by up to 0.06 eV. A harder search, from other random starts, agreed within 0.02 eV in 22 of 23 sampled cases, and lowered one O vacancy in a glass by 1.4 eV (23%). Both used only PET-MAD. Further starts from another learned potential lowered 5 of 50 cases by over 0.1 eV, by a median of 0.4 eV (19%) and up to 4.8, and the method says whether this case had those. No search annealed, so a lower form can still be missed, above all in a glass.", "notes": ["In HSE06 and r²SCAN the bonding also changed over 5 Å from the defect (O113–Al194 and Al135–O198), which is particular to this model, and the bands' shifts include that dipole. Atoms there moved by up to 0.8 Å, so in another cell the energy could differ by half an eV or more.", "In LAK charge +2 is only 0.03 eV higher, and may well be the lower for a lone defect.", "In r²SCAN charge 0 is only 0.06 eV higher.", "By a continuum model that is good to about a factor of two, with a charge of +2 its periodic copies raise the formation energy by roughly 0.4 eV, against a lone defect's between the same electrodes.", "In LAK the program warned that some Bader basins are unstable, as they can be in a metal, so those atoms' charges are less sure."], "conventions": "A formation energy exchanges atoms with O₂ molecules. Edges and peaks count from the Fermi level, and the near atoms' places from the defect, with z rising through the oxide from interface 1 to 2. The barrier runs from the Fermi level to the oxide's conduction edge, and HSE06's is for its own relaxed stack. The bands' shift fades towards a far electrode because the two are shorted. A peak is one in the density of Kohn–Sham states on the oxide's atoms near the defect, between −5 and +2.8 eV, and isn't a charge transition level. An orbital of both spins that lay wholly on those atoms would count as two states. The defect's charge state counts from the clean site, and is inferred from the count of electrons, the spin and the electrode's gain of Bader electrons, where those agree. Other charge states are given if they were found within 0.7 eV in r²SCAN, or 0.35 in HSE06. The electrode's gain is a tenth to four fifths of the charge, since the oxide's polarisation offsets part of it, and its outer layer can take part. The energy of moving this site's O atom elsewhere is the vacancy's formation energy plus that of the O in its new place, in a separate cell with r²SCAN's structure, so the two don't interact. A negative scavenging energy means that the electrode's interior would take it. An O that is added at the interface often takes another's site and pushes that one along it or into the oxide, so its energy depends on this model's structure.", "the_site_in_the_clean_stack_in_r²SCAN": [{"atom": "O93", "bonds_angstrom": ["Al 1.75", "Al 1.77", "Al 1.89"], "bader_charge": -1.72}], "formation_energy_eV": {"HSE06": 5.77, "LAK": 6.25, "r²SCAN": 6.24}, "inferred_charge_state": {"HSE06": "+2", "LAK": "0", "r²SCAN": "+2"}, "other_charge_states_found_eV_higher": {"HSE06": {"0": 0.24}, "LAK": {"+1": 0.58, "+2": 0.03}, "r²SCAN": {"+1": 0.65, "0": 0.06}}, "scavenging_energies_eV": {"between the electrode's inner atoms": {"HSE06": 5.36, "LAK": 5.57, "r²SCAN": 5.49}}, "moving_its_O_to_the_nearer_interface_eV": {"HSE06": 1.61, "LAK": 1.86, "r²SCAN": 1.73}, "electron_barrier_of_the_clean_interface_eV": {"HSE06": 1.84, "LAK": 1.63, "r²SCAN": 1.53}, "agreement_of_the_functionals": {"formation_energy": "the same sign in all, with a spread of 0.48 eV, or 8% of its mean size"}, "relaxed_structure": {"HSE06": {"bonds_angstrom": {"Al128": {"O217": 1.76, "O178": 1.78, "O211": 1.8, "O191": 1.86}, "Al200": {"O94": 1.69, "O120": 1.77, "O193": 1.85, "O190": 1.94}, "Al129": {"O223": 1.77, "O83": 1.79, "O193": 1.8, "O96": 1.83}}, "distances_across_the_vacancy_angstrom": {"Al200–Al129": {"now": 3.09, "clean": 2.66}, "Al128–Al200": {"now": 4.38, "clean": 2.96}, "Al128–Al129": {"now": 5.04, "clean": 3.51}}, "new_bonds_between_host_atoms_angstrom": {"O96–Al129": 1.83, "O113–Al194": 1.88, "Al128–O191": 1.86, "O190–Al200": 1.94}, "broken_bonds_angstrom": {"O96–Al194": 2.58, "Al97–O190": 2.34, "O98–Al129": 3.43, "Al129–O233": 3.38}, "largest_move_of_a_host_atom_angstrom": {"within 5 Å": 1.39, "beyond": 0.8}, "near_atoms_angstrom": {"O83": [-0.78, 1.82, -1.05], "O120": [2.0, -0.78, 1.23], "Al200": [2.38, 0.74, 0.42], "O193": [1.2, 1.82, 1.34], "O178": [0.5, -2.56, -0.52], "Al128": [-0.29, -1.82, -1.93], "Al129": [-0.01, 2.68, 0.32], "O146": [-1.39, -1.98, 1.28], "Al177": [-2.52, -1.15, 0.27], "O98": [-2.72, 0.59, 0.55], "O211": [-1.98, -1.48, -1.43], "O217": [0.97, -0.78, -2.58], "O94": [2.34, 1.42, -1.13], "Al81": [2.28, -2.4, 0.28], "Al203": [-2.62, 2.02, -0.62], "Al167": [-0.26, -3.31, 1.02], "O212": [3.2, -1.41, -0.96], "O223": [-1.65, 3.13, 0.83], "O96": [0.4, 4.11, -0.74], "O190": [4.28, 0.47, 0.72], "O191": [-0.57, -2.36, -3.69]}}, "r²SCAN": {"bonds_angstrom": {"Al128": {"O217": 1.76, "O178": 1.78, "O211": 1.8, "O191": 1.85}, "Al200": {"O94": 1.69, "O120": 1.77, "O193": 1.85, "O190": 1.96}, "Al129": {"O223": 1.78, "O83": 1.79, "O193": 1.79, "O96": 1.83}}, "distances_across_the_vacancy_angstrom": {"Al200–Al129": {"now": 3.11, "clean": 2.66}, "Al128–Al200": {"now": 4.34, "clean": 2.95}, "Al128–Al129": {"now": 5.05, "clean": 3.51}}, "new_bonds_between_host_atoms_angstrom": {"O96–Al129": 1.83, "O113–Al194": 1.9, "Al128–O191": 1.85, "O190–Al200": 1.96}, "broken_bonds_angstrom": {"O96–Al194": 2.52, "O98–Al129": 3.43, "Al129–O233": 3.32, "Al135–O198": 2.95}, "largest_move_of_a_host_atom_angstrom": {"within 5 Å": 1.39, "beyond": 0.77}}, "r²SCAN's other form, which is the lowest in LAK": {"bonds_angstrom": {"Al128": {"O217": 1.8, "O178": 1.81, "O211": 1.87, "Al200": 2.56}, "Al200": {"O94": 1.75, "O120": 1.78, "O193": 1.86, "Al128": 2.56}, "Al129": {"O223": 1.8, "O193": 1.81, "O83": 1.87, "O233": 2.0, "O98": 2.1}}, "distances_across_the_vacancy_angstrom": {"Al200–Al129": {"now": 2.8, "clean": 2.66}, "Al128–Al200": {"now": 2.56, "clean": 2.95}, "Al128–Al129": {"now": 3.67, "clean": 3.51}}, "new_bonds_between_host_atoms_angstrom": {"Al128–Al200": 2.56}, "largest_move_of_a_host_atom_angstrom": {"within 5 Å": 0.31, "beyond": 0.17}}}, "other_minima_without_the_electronic_search": {"HSE06": [{"eV_higher": 0.24}, {"eV_higher": 0.81, "spin_in_the_oxide_muB": 1.0}], "r²SCAN": [{"eV_higher": 0.05}, {"eV_higher": 0.32}, {"eV_higher": 0.65, "spin_in_the_oxide_muB": 1.0}]}, "electrons": {"HSE06": {"oxide_edges_nearest_the_defect_in_the_clean_stack_eV": {"valence": -3.63, "conduction": 1.8}, "those_edges_as_the_layer_of_defects_shifts_them_eV": {"valence": -4.69, "conduction": 0.75}, "peaks_that_it_adds_in_that_gap": "none found", "bader_electrons_gained_by_the_electrode": 0.68, "bader_charges": {"Al128": 2.57, "Al200": 2.57, "Al129": 2.57}, "their_changes_from_the_clean_stack": {"Al128": -0.01, "Al200": 0.01, "Al129": -0.02}, "spin_on_the_near_atoms_muB": 0.0, "shift_of_the_oxide's_bands_eV_by_distance_from_that_interface": {"4 Å": -0.52, "7 Å": -0.96, "10 Å": -0.8, "12 Å": -0.42, "15 Å": -0.23}}, "LAK": {"oxide_edges_nearest_the_defect_in_the_clean_stack_eV": {"valence": -2.92, "conduction": 1.56}, "those_edges_as_the_layer_of_defects_shifts_them_eV": {"valence": -2.91, "conduction": 1.57}, "peaks_that_it_adds_in_that_gap": [{"eV": -0.9, "state": "filled", "states_on_the_near_atoms": 1.9, "mostly_on": ["Al128", "Al200"]}], "bader_electrons_gained_by_the_electrode": 0.12, "bader_charges": {"Al128": 2.26, "Al200": 2.33, "Al129": 2.58}, "their_changes_from_the_clean_stack": {"Al128": -0.33, "Al200": -0.25, "Al129": -0.03}, "spin_on_the_near_atoms_muB": 0.0, "shift_of_the_oxide's_bands_eV_by_distance_from_that_interface": {"4 Å": 0.0, "7 Å": 0.01, "10 Å": -0.04, "12 Å": -0.04, "15 Å": -0.01}}, "r²SCAN": {"oxide_edges_nearest_the_defect_in_the_clean_stack_eV": {"valence": -2.9, "conduction": 1.48}, "those_edges_as_the_layer_of_defects_shifts_them_eV": {"valence": -3.92, "conduction": 0.45}, "peaks_that_it_adds_in_that_gap": "none found", "bader_electrons_gained_by_the_electrode": 0.65, "bader_charges": {"Al128": 2.58, "Al200": 2.58, "Al129": 2.58}, "their_changes_from_the_clean_stack": {"Al128": -0.01, "Al200": 0.01, "Al129": -0.02}, "spin_on_the_near_atoms_muB": 0.0, "shift_of_the_oxide's_bands_eV_by_distance_from_that_interface": {"4 Å": -0.49, "7 Å": -0.93, "10 Å": -0.83, "12 Å": -0.37, "15 Å": -0.23}}}, "run_times": ["search of the defect's forms with the learned potential PET-MAD, 3 runs (244 to 246 atoms): 175 to 590 s each on 16 vCPUs (AMD EPYC).", "relaxation with r²SCAN, 23 runs (244 to 246 atoms): 64 to 919 s each on 16 vCPUs (AMD EPYC, Intel Xeon).", "single point with r²SCAN, 10 runs (244 to 246 atoms): 315 to 1,465 s each on 16 vCPUs (AMD EPYC, Intel Xeon).", "relaxations with a learned potential, and not DFT, 3 runs (244 to 246 atoms): 8 to 15 s each on one shared H100.", "single point with HSE06, 6 runs (244 to 246 atoms): 130 to 169 s each on one H200.", "relaxation with HSE06, 5 runs (244 to 245 atoms): 34 to 53 s each on one H200.", "relaxation with HSE06 (245 atoms): 31 s on one H100.", "single point with LAK, 6 runs (244 to 246 atoms): 856 to 1,866 s each on 16 vCPUs (AMD EPYC).", "survey of an interstitial's places with the learned potential PET-MAD, 2 runs (246 atoms): 113 to 163 s each on 16 vCPUs (AMD EPYC).", "single point with PBEsol, 3 runs (245 to 246 atoms): 399 to 832 s each on 16 vCPUs (AMD EPYC, Intel Xeon)."]}